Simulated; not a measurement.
{"formula": "Ta4NiP", "space_group": "P4/mcc", "property": "optical response and colour of a metal", "method": {"name": "r²SCAN", "program": "dft", "known_error": "In our tests on 21 metals, its reflectance near 633 nm missed the measured one by 4 percentage points in the median, but by 19 to 28 in copper, TiN and AuAl₂, and in an earlier test by 38 in VN."}, "notes": ["The spectrum is that of independent particles, without local fields or spin–orbit coupling. The free electrons' damping isn't calculated, but taken as 0.1 eV. The transitions between bands are smeared by 0.1 eV, and their lifetimes, which would smooth peaks and dips, are left out.", "A reflectance is a flat surface's at normal incidence, and the colour is that of its mirror reflection in daylight. They and ε are means over polarisations. The film is free-standing and has that mean ε, and the sunlight is AM1.5G. The sphere is far smaller than the wavelength, and a value for a range is a mean over photon energy.", "The lowest plasmon is taken as the first energy at which ε₁ rises through zero with an ε₂ under 2, or under 5 if that zero is sharp. The strongest peak of energy loss can lie far higher. Over 8 eV ε₁ often grazes zero, so the plasmon can be many eV wide, and another zero could have counted. Its energy hasn't been tested against measurement.", "The remaining notes are on the crystal's structure and ground state.", "A real form can lie above another if it is made at high pressure or temperature. DFT can also misrank two forms, as r²SCAN puts rutile above anatase, and hcp Co above bcc."], "caution": "The crystal's structure or ground state is in some doubt; see the notes after the results.", "values": {"unscreened_plasma_energy_of_free_electrons_eV": 3.18, "least_unscreened_plasma_energy_over_polarisations_eV": 2.64, "polarisation_of_plasmon_and_onset": "along c", "lowest_plasmon_eV": 21.09, "interband_onset_eV": null, "reflectance_percent": {"450 nm": 56, "550 nm": 55, "633 nm": 57, "650 nm": 57}, "permittivity_at_633_nm": {"ε1": 5.1, "ε2": 29}, "interband_ε2": {"0.5 eV": 66, "0.75 eV": 42, "1 eV": 40, "1.25 eV": 33, "1.5 eV": 36, "2 eV": 28, "3 eV": 20, "5 eV": 12}, "colour_CIELAB": {"L*": 80, "a*": 1, "b*": 0, "C*": 1}, "sunlight_absorbed_by_an_opaque_piece_percent": 41, "daylight_through_a_10_nm_film_percent": 16, "width_of_hyperbolic_range_eV": 0.0, "absorption_of_a_small_sphere_in_water_um2_per_um3": {"400 to 700 nm": 10, "700 to 1350 nm": 3.5}, "mean_interband_ε2_from_800_to_2500_nm": 41}, "structure": {"cell": {"a": 6.13, "c": 4.923}, "sites": [["Ta", "8m", 0.1612, 0.3365, 0], ["Ni", "2a", 0, 0, 0.25], ["P", "2c", 0.5, 0.5, 0.25]], "relaxed_in": "r²SCAN", "starting_structure": "a calculated one from the Materials Project"}, "ground_state": {"method": "r²SCAN", "program": "dft", "energy_above_hull_meV_per_atom": 129, "magnetic_order": "none"}, "notes_on_the_results": {"notes": ["The free electrons' plasma energy is 3.18 eV (2.6 across c and 4.1 along c). The plasmon is given for light polarised along c, where the crystal conducts best. That polarisation's ε₁ first rises through zero at 0.79 eV, but with an ε₂ of 41 that is too damped to count as a plasmon. The lowest zero that is sharp, or has little loss, is the plasmon at 21.09 eV.", "For light polarised along c, the ε₂ of the transitions between bands is already over 1 at 0.3 eV, the lowest energy that is looked at, so no onset is given. A clear window, in which it stays under 1 just above the plasmon, is looked for only where the plasmon lies under 5 eV.", "The absorption of a small sphere of it in water has no strong, clear peak between 0.5 and 5 eV, but rises to 45 μm² per μm³ by 5 eV. The sphere's plasmon needs ε₁ near −3.5 and a small ε₂.", "From 0.3 eV, the lowest energy that is looked at, to 0.79 eV, ε₁ is negative for one polarisation and positive for another, and that is the widest of several such stretches. But to count as hyperbolic it has to be larger in size than ε₂ in both, and no such range is 0.05 eV wide. Within that stretch it comes nearest at 0.69 eV, where ε is 11 + 45i across c and −12 + 49i along c.", "The remaining notes are on the crystal's structure and ground state.", "The crystal lies 129 meV per atom above another structure of this formula, one from our own calculations in space group P4/nbm."]}, "run_times": {"this_property": ["r²SCAN single point with independent-particle optics (12 atoms, 300 k-points, 107 empty bands): 24 min on 4 vCPUs (AMD EPYC)."]}}